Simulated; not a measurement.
{"formula": "Nb13Au3", "space_group": "Amm2", "property": "Mössbauer parameters", "of": {"nucleus": "197Au"}, "method": {"name": "r²SCAN", "program": "dft", "known_error": "Those of linear gold(I) were 11 to 38% too small, and those of square-planar gold(III) up to 1.9 mm/s off, most of all where the measured one is near zero."}, "notes": ["Spin–orbit coupling is left out, which can move the gradients at and beside Au. In our tests it moved some heavy elements' by next to nothing, and Bi's in Bi₂Se₃ by over half.", "The line was fitted to shifts from −1.47 to +2.45 mm/s, so one outside that range may be further off."], "structure": {"cell": {"a": 6.708, "b": 9.273, "c": 9.191}, "sites": [["Nb", "2a", 0, 0, 0], ["Nb", "2a", 0, 0, 0.4986], ["Nb", "2b", 0.5, 0, 0.015], ["Nb", "4c", 0.2486, 0, 0.2523], ["Nb", "4d", 0, 0.2393, 0.2499], ["Nb", "4e", 0.5, 0.2482, 0.7493], ["Nb", "8f", 0.2466, 0.2474, 0.0047], ["Au", "2b", 0.5, 0, 0.4964], ["Au", "4c", 0.2442, 0, 0.7563]], "relaxed_in": "r²SCAN", "starting_structure": "a calculated one from the Alexandria database"}, "values": {"sites": {"Au1": {"isomer_shift_mm_per_s": null, "quadrupole_splitting_mm_per_s": -0.89, "Vzz_1e21_V_per_m2": -8.38, "asymmetry": 0.11, "Vzz_axis": "along b"}, "Au2": {"isomer_shift_mm_per_s": null, "quadrupole_splitting_mm_per_s": 1.85, "Vzz_1e21_V_per_m2": 17.2, "asymmetry": 0.28, "Vzz_axis": "at 40° to its shortest bond (to Nb)"}}}, "ground_state": {"method": "r²SCAN", "program": "dft", "energy_above_hull_meV_per_atom": 37, "magnetic_order": "none"}, "notes_on_the_results": {"notes": ["The parameters are for atoms at rest. Velocities are for the γ ray of 77.3 keV. The splitting has the sign of eQVzz, for the ground level's tabulated quadrupole moment Q of +547 mb (Stone, IAEA, INDC(NDS)-0833, 2021). A site's number counts its element's sites in the structure's order.", "At Au1 the isomer shift comes out as +3.76 mm/s.", "At Au2 the isomer shift comes out as +4.52 mm/s.", "By Löwdin's projections in the DFT code, Au1's d orbitals hold 9.48 electrons, and dxy + dx²−y² − (dxz + dyz)/2 − dz² is +0.02, with z along the axis of Vzz; Au2's d orbitals hold 9.48 electrons, and dxy + dx²−y² − (dxz + dyz)/2 − dz² is −0.05, with z along the axis of Vzz. These counts move charge from anions to cations, so they compare only between sites with like neighbours, and to about 0.03 electron. A positive imbalance makes Vzz more positive, but uneven p orbitals, which aren't counted, often outweigh it.", "The isomer shift is against a source in Pt, from the density at the nucleus by a straight line that is fitted to the measured shifts of 12 sites. It misses those by nearly a fifth of their range, so the shift isn't given as a value.", "The remaining notes are on the crystal's structure and ground state.", "The crystal lies 37 meV per atom above another structure of this formula, one built by analogy with a form of Nb₁₂IrAu₃, in space group Pmmm."]}, "run_times": {"this_property": ["r²SCAN single point with electric field gradients (16 atoms, 640 k-points): 2.2 min on 4 vCPUs (Intel Xeon).", "r²SCAN single point with electric field gradients on a coarser k-mesh as a check (16 atoms, 320 k-points): 2.4 min on 4 vCPUs (Intel Xeon).", "r²SCAN single point (16 atoms, 320 k-points): 26 s on 16 vCPUs (AMD EPYC).", "Together these used 26 vCPU-minutes."]}}